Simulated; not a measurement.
{"formula": "GeTe", "space_group": "R3m", "property": "a first look at the mean thermal expansion and, from orthorhombic up, each axis's", "method": {"name": "quasi-harmonic phonons in a learned potential, starting from the crystal as relaxed in r²SCAN+rVV10", "program": "the learned potential PET-OMat", "settings": {"potential": "PET-OMat"}, "in_general": "The potential, not DFT, relaxes the crystal, whose phonons are calculated with it pulled and pushed. Grüneisen's relation gives the expansion, at the volume of 0 K. A potential's phonons can change erratically with strain. Which axis expands most is often wrong. The potential gives the forces and stresses. Our own scripts relax the crystal and take its compliance and force constants by finite differences, phonopy interpolates those, and the scripts sum over the modes."}, "structure": {"cell": {"a": 4.172, "c": 10.81}, "sites": [["Ge", "3a", 0, 0, 0], ["Te", "3a", 0, 0, 0.4677]], "relaxed_in": "r²SCAN+rVV10", "starting_structure": "a calculated one from the Materials Project"}, "values": {"mean_linear_thermal_expansion_at_300_K_by_a_learned_potential_in_10⁻⁶/K": null, "mean_linear_thermal_expansion_from_300_to_1000_K_by_a_learned_potential_in_10⁻⁶/K": null, "mean_Grüneisen_parameter_at_300_K_by_a_learned_potential": null, "thermal_pressure_coefficient_at_300_K_by_a_learned_potential_in_MPa/K": null, "Reuss_bulk_modulus_at_300_K_by_a_learned_potential_in_GPa": null, "heat_capacity_at_constant_pressure_at_300_K_by_a_learned_potential_in_J/(K·mol_of_atoms)": null, "thermal_expansion_along_a_at_300_K_by_a_learned_potential_in_10⁻⁶/K": null, "thermal_expansion_along_b_at_300_K_by_a_learned_potential_in_10⁻⁶/K": null, "thermal_expansion_along_c_at_300_K_by_a_learned_potential_in_10⁻⁶/K": null}, "notes_on_the_results": {"notes": ["Thermal expansion, quasi-harmonic to first order, in the learned potential PET-OMat, which learned PBE: not settled, since the potential, relaxing the crystal in place of DFT, turns it into layers, chains or molecules, and has no dispersion to hold those together."]}, "run_times": {"this_calculation": ["The learned potential PET-OMat, relaxation (2 atoms): 10 s on 4 vCPUs (Intel Xeon)."]}}